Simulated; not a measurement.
{"formula": "Ag(C6H4N2)2(NO3)", "space_group": "C2", "property": "electric field gradients and quadrupole couplings", "method": {"name": "r²SCAN+rVV10", "program": "dft", "known_error": "In our tests on 74 crystals, 83 quadrupole couplings of various elements lay typically 10% from the measured ones, and within 25% four times in five, though small ones can be far off."}, "notes": ["The gradients are for atoms at rest. Vzz is the tensor's principal value of largest size. A coupling is the size of eQVzz/h, for the isotope's tabulated quadrupole moment Q (Stone, IAEA, INDC(NDS)-0833, 2021). A site's number counts its element's sites in the structure's order.", "Our tests had no ²H, and no ¹⁴N in a molecule. Where water or a CH₃, NH₃ or NH₄ group turns, a measured coupling is an average, and can be far smaller.", "The remaining notes are on the crystal's structure and ground state.", "r²SCAN+rVV10 puts Cu's and Ag's filled d levels too high, so such a compound's gap is typically 0.6 to 1.1 eV too narrow, and can close."], "caution": "Some of these results are doubtful; see the notes after them.", "values": {"sites": {"Ag": {"Vzz_1e21_V_per_m2": -17.8, "asymmetry": 0.58}, "C1": {"Vzz_1e21_V_per_m2": 3.86, "asymmetry": 0.83}, "C2": {"Vzz_1e21_V_per_m2": 3.24, "asymmetry": 0.7}, "C3": {"Vzz_1e21_V_per_m2": 3.11, "asymmetry": 0.04}, "C4": {"Vzz_1e21_V_per_m2": -2.0, "asymmetry": 0.15}, "C5": {"Vzz_1e21_V_per_m2": 4.16, "asymmetry": 0.28}, "C6": {"Vzz_1e21_V_per_m2": -3.59, "asymmetry": 0.02}, "O1": {"Vzz_1e21_V_per_m2": 21.3, "asymmetry": 0.93, "isotope": "17O", "quadrupole_coupling_size_MHz": 13.2, "highest_NQR_line_MHz": 3.54}, "O2": {"Vzz_1e21_V_per_m2": 21.5, "asymmetry": 0.8, "isotope": "17O", "quadrupole_coupling_size_MHz": 13.3, "highest_NQR_line_MHz": 3.65}, "N1": {"Vzz_1e21_V_per_m2": -0.38, "asymmetry": 0.69, "Vzz_axis": "at 90° to its shortest bond (to O)", "isotope": "14N", "quadrupole_coupling_size_MHz": 0.186, "highest_NQR_line_MHz": 0.171}, "N2": {"Vzz_1e21_V_per_m2": -7.12, "asymmetry": 0.26, "Vzz_axis": "at 61° to its shortest bond (to C)", "isotope": "14N", "quadrupole_coupling_size_MHz": 3.52, "highest_NQR_line_MHz": 2.87}, "N3": {"Vzz_1e21_V_per_m2": -8.1, "asymmetry": 0.13, "Vzz_axis": "towards a neighbouring C", "isotope": "14N", "quadrupole_coupling_size_MHz": 4.0, "highest_NQR_line_MHz": 3.13}, "H1": {"Vzz_1e21_V_per_m2": 2.62, "asymmetry": 0.06, "isotope": "2H", "quadrupole_coupling_size_MHz": 0.181, "highest_NQR_line_MHz": 0.138}, "H2": {"Vzz_1e21_V_per_m2": 2.71, "asymmetry": 0.09, "isotope": "2H", "quadrupole_coupling_size_MHz": 0.188, "highest_NQR_line_MHz": 0.145}, "H3": {"Vzz_1e21_V_per_m2": 2.87, "asymmetry": 0.05, "isotope": "2H", "quadrupole_coupling_size_MHz": 0.198, "highest_NQR_line_MHz": 0.151}, "H4": {"Vzz_1e21_V_per_m2": 2.77, "asymmetry": 0.05, "isotope": "2H", "quadrupole_coupling_size_MHz": 0.192, "highest_NQR_line_MHz": 0.146}}}, "structure": {"cell": {"a": 27.087, "b": 6.385, "c": 3.535, "beta": 94.25}, "sites": [["Ag", "2a", 0, -0.0046, 0], ["C", "4c", 0.096, 0.2566, 0.0374], ["C", "4c", 0.1107, 0.9201, 0.8397], ["C", "4c", 0.1449, 0.3141, 0.0059], ["C", "4c", 0.1604, 0.9677, 0.7965], ["C", "4c", 0.178, 0.1696, 0.88], ["C", "4c", 0.1917, 0.8086, 0.667], ["O", "2b", 0, 0.3635, 0.5], ["O", "4c", 0.0347, 0.6582, 0.3624], ["N", "2b", 0, 0.559, 0.5], ["N", "4c", 0.0792, 0.0626, 0.9554], ["N", "4c", 0.2159, 0.6745, 0.5613], ["H", "4c", 0.0691, 0.3664, 0.1348], ["H", "4c", 0.0957, 0.7659, 0.7727], ["H", "4c", 0.1571, 0.4707, 0.0823], ["H", "4c", 0.2162, 0.2091, 0.8445]], "relaxed_in": "r²SCAN+rVV10", "starting_structure": "a measured one from the Crystallography Open Database"}, "ground_state": {"method": "r²SCAN+rVV10", "program": "dft", "energy_above_hull_meV_per_atom": 428, "magnetic_order": "none"}, "notes_on_the_results": {"notes": ["By Löwdin's projections, N1's p orbital along the axis of Vzz holds 1.16 electrons, and the two across it 0.98 each on average; N2's p orbital along the axis of Vzz holds 1.56 electrons, and the two across it 1.18 each on average; N3's p orbital along the axis of Vzz holds 1.49 electrons, and the two across it 1.11 each on average. These counts move charge from anions to cations, so they compare only between sites with like neighbours, and to about 0.03 electron. In our tests such counts followed large changes of a gradient, but not always those of about 10%.", "Where the asymmetry is near 1, Vzz's sign and axis say little.", "The remaining notes are on the crystal's structure and ground state.", "Its volume ends 8% smaller than in the measured structure from which it began. The calculation leaves out thermal and zero-point expansion."]}, "run_times": {"this_property": ["r²SCAN+rVV10 single point with electric field gradients (29 atoms, 128 k-points): 16 s on 16 vCPUs (AMD EPYC).", "r²SCAN+rVV10 single point (29 atoms, 128 k-points): 21 s on 16 vCPUs (AMD EPYC).", "Together these used 9.9 vCPU-minutes."]}}